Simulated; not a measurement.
{"formula": "LaGaSe2", "space_group": "C2", "property": "electric field gradients and quadrupole couplings", "method": {"name": "r²SCAN+rVV10", "program": "dft", "known_error": "In our tests on 74 crystals, 83 quadrupole couplings of various elements lay typically 10% from the measured ones, and within 25% four times in five, though small ones can be far off."}, "notes": ["The gradients are for atoms at rest. Vzz is the tensor's principal value of largest size. A coupling is the size of eQVzz/h, for the isotope's tabulated quadrupole moment Q (Stone, IAEA, INDC(NDS)-0833, 2021). A site's number counts its element's sites in the structure's order."], "caution": "The crystal's structure or ground state is in some doubt; see the notes after the results.", "values": {"sites": {"La": {"Vzz_1e21_V_per_m2": 2.3, "asymmetry": 0.18, "isotope": "139La", "quadrupole_coupling_size_MHz": 11.5, "highest_NQR_line_MHz": 2.45}, "Ga": {"Vzz_1e21_V_per_m2": -7.65, "asymmetry": 0.42, "Vzz_axis": "at 27° to its shortest bond (to Se)", "isotope": "69Ga", "quadrupole_coupling_size_MHz": 31.6, "highest_NQR_line_MHz": 16.3}, "Se1": {"Vzz_1e21_V_per_m2": 4.72, "asymmetry": 0.41}, "Se2": {"Vzz_1e21_V_per_m2": -3.49, "asymmetry": 0.16}}}, "structure": {"cell": {"a": 5.97, "b": 5.967, "c": 11.393, "beta": 104.06}, "sites": [["La", "4c", 0.171, 0, 0.3271], ["Ga", "4c", 0.24, 0.8062, 0.8854], ["Se", "4c", 0.1967, 0.2488, 0.8896], ["Se", "4c", 0.1996, 0.5015, 0.3934]], "relaxed_in": "r²SCAN+rVV10", "starting_structure": "a calculated one from the Alexandria database"}, "ground_state": {"method": "r²SCAN+rVV10", "program": "dft", "energy_above_hull_meV_per_atom": 51, "magnetic_order": "none"}, "notes_on_the_results": {"notes": ["By Löwdin's projections, Ga's p orbital along the axis of Vzz holds 0.63 electrons, and the two across it 0.47 each on average. These counts move charge from anions to cations, so they compare only between sites with like neighbours, and to about 0.03 electron. In our tests an imbalance of under 0.2 electron followed the gradient poorly.", "The remaining notes are on the crystal's structure and ground state.", "Another structure of this formula, one from Alexandria in space group Pm, lies 23 meV per atom below the crystal.", "In r²SCAN+rVV10, a gap as narrow as this crystal's is often half the real one, or less."]}, "run_times": {"this_property": ["r²SCAN+rVV10 single point with electric field gradients (8 atoms, 243 k-points): 38 s on 4 vCPUs (Intel Xeon).", "r²SCAN+rVV10 single point (8 atoms, 243 k-points): 52 s on 4 vCPUs (Intel Xeon).", "Together these used 6.0 vCPU-minutes."]}}